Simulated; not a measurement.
{"formula": "PdSi64", "space_group": "P-43m", "property": "orbital make-up of the electronic states", "method": {"name": "r²SCAN, with Löwdin's projections of the states", "program": "our DFT code", "known_error": "In our tests on 61 crystals, our DFT code and VASP agreed within 0.05 eV on a centre and 1 point on a share nine times in ten, but another choice of orbitals often changes a share by 10 to 60% of itself, and typically moves a centre by 0.1 eV, or by 0.3 for an early metal's d and 0.7 for a metal's p."}, "notes": ["Our DFT code projects the states on free atoms' orbitals, made orthogonal by Löwdin's method, and our own script averages over energy, so counts and shares are approximate.", "A shell's centre is the mean energy of the middle 80% of its filled states, over all its element's atoms, and its marks are the means around their 10% and 90% points. Its count includes its share of the bonds, so a formally empty shell has one too.", "Energies are from the valence-band top, and states are counted down to −12 eV, or −17 for Si 3p. A shell may have gaps between its marks, so its centre is a mean and needn't be a level. Weight in a distant band can pull a mark far out, and the centre too.", "The shares of the highest filled and the lowest empty state are means over any states that are degenerate with them. Those within 0.3 eV can differ, since a flatter band nearby can outweigh that state.", "The remaining notes are on the crystal's structure and ground state.", "In an intermetallic compound, boride, carbide or silicide of a transition metal, the gap in r²SCAN can be too wide as well as too narrow."], "caution": "Some of these results are doubtful; see the notes after them.", "values": {"filled_shells": {"Pd 4d": {"electrons_per_atom": 9.4, "centre_eV": -3.64, "lower_mark_eV": -6.5, "upper_mark_eV": -0.9}, "Si 3p": {"electrons_per_atom": 2.8, "centre_eV": -3.7, "lower_mark_eV": -8.5, "upper_mark_eV": -1.2}}, "shares_within_0.3_eV_of_the_valence_band_top_percent": {"Si 3p": 88, "Pd 4d": 7, "the rest": 5}, "shares_within_0.3_eV_of_the_conduction_band_bottom_percent": {"Si 3p": 52, "Pd 4d": 1, "the rest": 47}, "shares_of_the_highest_filled_state_percent": {"Si 3p": 95, "Pd 4d": 1, "the rest": 4}, "shares_of_the_lowest_empty_state_percent": {"Si 3p": 44, "the rest": 56}}, "structure": {"cell": {"a": 10.911}, "sites": [["Pd", "1a", 0, 0, 0], ["Si", "4e", 0.1301, 0.1301, 0.1301], ["Si", "4e", 0.2533, 0.2533, 0.2533], ["Si", "4e", 0.625, 0.625, 0.625], ["Si", "4e", 0.7499, 0.7499, 0.7499], ["Si", "6f", 0.2519, 0, 0], ["Si", "6g", 0.2501, 0.5, 0.5], ["Si", "12h", 0.2499, 0.5, 0], ["Si", "12i", 0.1253, 0.1253, 0.6248], ["Si", "12i", 0.3758, 0.3758, 0.1246]], "relaxed_in": "r²SCAN", "starting_structure": "a calculated one from the Open Quantum Materials Database"}, "ground_state": {"method": "r²SCAN", "program": "our DFT code", "energy_above_hull_meV_per_atom": 27, "magnetic_order": "none"}, "notes_on_the_results": {"notes": ["The rest of the states lies in shells that aren't named, such as most elements' outer s, or in no orbital, as between the atoms. At the conduction-band bottom it is so large that the named shells are a poor description. Most metals' empty p shells aren't projected on, so their neighbours' counts and shares take in part of that weight."]}, "run_times": {"this_property": ["Our DFT code, r²SCAN single point with density of states (65 atoms, 3×3×3 k-mesh, 5×5×5 k-mesh for the density of states): 1.9 min on 16 vCPUs (AMD EPYC)."]}}